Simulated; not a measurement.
{"formula": "ScHf3Zr6", "space_group": "C2/m", "property": "plasma frequency and Fermi velocity", "method": {"name": "r²SCAN", "program": "The DFT code and BoltzTraP2 26.3.1", "known_error": "In our tests on 28 metals, its plasma frequencies missed the measured ones by 13% in the median and were mostly too high, most of all in the magnets Fe and FeSn, at 1.7 and 2.6 times the measured."}, "notes": ["BoltzTraP2 interpolated the bands from 2777 irreducible k-points. The sums over the Fermi surface are at 300 K, without spin–orbit coupling. The plasma frequency is Drude's, unscreened. All electrons are taken to have one mean free path λ, which isn't calculated. Correlations that make electrons heavier are left out."], "structure": {"cell": {"a": 30.912, "b": 3.146, "c": 10.025, "beta": 108.86}, "sites": [["Sc", "4i", 0.073, 0, 0.2099], ["Hf", "4i", 0.3259, 0, 0.7091], ["Hf", "4i", 0.3289, 0, 0.1932], ["Hf", "4i", 0.4766, 0, 0.6029], ["Zr", "4i", 0.0722, 0, 0.6872], ["Zr", "4i", 0.1245, 0, 0.9973], ["Zr", "4i", 0.2213, 0, 0.5913], ["Zr", "4i", 0.2248, 0, 0.0991], ["Zr", "4i", 0.3748, 0, 0.4975], ["Zr", "4i", 0.4714, 0, 0.0963]], "relaxed_in": "r²SCAN", "starting_structure": "a calculated one from the Alexandria database"}, "values": {"plasma_frequency_eV": 1.98, "rms_fermi_velocity_1e5_m_per_s": 1.96, "resistivity_times_mean_free_path_1e-16_ohm_m2": 26.9, "lowest_plasma_frequency_eV": 1.54, "highest_plasma_frequency_eV": 2.54, "resistivity_times_mean_free_path_along_best_axis_1e-16_ohm_m2": 18.5, "resistivity_times_mean_free_path_along_worst_axis_1e-16_ohm_m2": 39.1}, "ground_state": {"method": "r²SCAN", "program": "dft", "energy_above_hull_meV_per_atom": 72, "magnetic_order": "none"}, "notes_on_the_results": {"notes": ["The plasma frequency is 2.54 eV along b, 1.72 at 3° from c and 1.54 at 3° from the normal to the bc plane, with a root mean square of 1.98. On their own k-mesh, these sums have 0.90 states per eV and atom at the Fermi level.", "The resistivity times λ is 18.5 × 10⁻¹⁶ Ω m² along b, 31.3 at 3° from c and 39.1 at 3° from the normal to the bc plane, with a harmonic mean of 26.9."]}, "run_times": {"this_property": ["r²SCAN single point with band energies, 11 runs (20 atoms, 160 k-points): from 38 s (bands at 57 k-points) to 5.4 min (bands at 694 k-points) on 16 vCPUs (Intel Xeon), summing to 34 min.", "BoltzTraP2, band interpolation and Boltzmann transport, 4 runs (20 atoms, 19 bands): from 4 s (57 irreducible k-points) to 46 s (2,777 irreducible k-points) on 4 vCPUs (AMD EPYC), summing to 60 s.", "Together these used 9.2 vCPU-hours."]}}